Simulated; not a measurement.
{"compound": "Ru(C12H17O)(C5Me5)", "formula": "C22H32ORu", "g_per_mol": 413.6, "ligands_with_charges_guessed_from_their_bond_lengths": {"C12H17O": "C=C(C)C=C1C=C([O-])CC(C)(C)C1, bound by 5 C", "C5Me5": "Cc1c(C)c(C)[c-](C)c1C, bound by 5 C"}, "crystal": "The start is a measured structure (at 203 K, Sánchez-Castro et al., 2005, doi:10.1021/om050018o; COD 4075798). As it's used here, it's in P2_1/c and is made of molecules, with 4 C22H32ORu in a primitive cell.", "method": "Plane-wave PAW DFT in VASP 6.6.1, at 520 eV, without spin–orbit coupling. rev-vdW-DF2 relaxed the crystal, with its cell and in its starting symmetry unless a mode at Γ proved clearly unstable, and the free molecule. r²SCAN-D4, r²SCAN+rVV10 and, in all but the dearest crystals, PBE0-D4 are single points on those structures. The compound is taken to stay this crystal and to evaporate whole: melting, other crystal forms, the loss of a ligand and decomposition weren't calculated, so a value doesn't show that it can be sublimed. Each molecule is in a cube that keeps it over 9 Å from its images, with a dipole correction. The crystal's k-mesh is 2×2×1 for its energies, in a primitive cell of 7.5×13.4×19.9 Å, and repeats over at least 10.5 Å for its relaxation. PBE0's exact exchange is cut off at 7 Å in both phases. No larger or smaller molecule was tried in the vapour. Its vibrations weren't calculated, so it has no vapour pressure, and the crystal's stability is untested.", "known_errors": ["In a check against measurements, rev-vdW-DF2 met our marks for enthalpies and temperatures, but missed our mark for changes between like compounds. They're mostly halides, carbonyls, cyclopentadienyls and β-diketonates, with no amide or alkoxide. Some vibrations, single points and gases' shapes were redone after its first scores.", "On 69 measured crystals the enthalpy's mean error was 13% in rev-vdW-DF2, 13% in r²SCAN-D4, 19% in r²SCAN+rVV10 and 11% in PBE0-D4, with biases of +8%, +3%, +17% and +3%. Part of that is the measurements', as two of one compound differ by 13% on average, in the 39 that have several. In rev-vdW-DF2 the change between 92 like pairs was off by 14 kJ/mol (81% of its mean size), with the right sign in 40 of the 53 changes of 10 kJ/mol or more.", "On 29, the kelvins at which a measured pressure is reached were off by 8%, 12%, 8% and 12%, in that order of methods, and the pressures by a mean 1.0, 1.6, 1.0 and 1.7 powers of ten. For the 16 metal-organics, hypothetical packings included, log10 of the calculated pressure over the measured one averaged +1.2, +1.9, +0.1 and +2.4, and 9 M(acac)3's entropies of sublimation were 12 to 20% too high, which r²SCAN+rVV10's high enthalpies offset.", "Hypothetical packings were off by 24% in 25 enthalpies and 15% in 6 temperatures, in rev-vdW-DF2. The worst temperature, ZrBr4's, was off by -44%.", "A second DFT program, our DFT code, repeated 44 early crystals' static energies on the same structures. It differed by a mean 1.5% in r²SCAN+rVV10, but was always lower in rev-vdW-DF2: by 4 to 7% for compounds with carbon, and by up to 18% for halides.", "In small crystals, 680 eV (six tested) or finer grids (five) moved the static energies by 0.6% at most. Another 3 Å on the least vacuum and the mesh's least repeat (eleven) moved them by up to 0.3%, or 2% in SbI3. A larger cell for the vibrations moved six crystals' entropies by up to 1.6%, and their lowest optical modes by up to 7%, but in 39 whose first cell had forces of over 0.04 eV/Å it moved the entropy by up to 6%, and in 17 of those a low mode by 10 to 58%. ", "For a random 30 early molecules of over 35 atoms, a longer search of the gas's shapes, from another seed, gained at most 0.6 kJ/mol (0.3% of the static energy). "], "spin": {"net_unpaired_electrons": "0", "about": "No other spin of the crystal's own molecule was calculated."}, "sublimation": [{"change": "Ru(C12H17O)(C5Me5), crystal → Ru(C12H17O)(C5Me5), gas", "static_energy_kJ_per_mol": {"rev-vdW-DF2": 133.9, "r²SCAN-D4": 118.9, "r²SCAN+rVV10": 138.7, "PBE0-D4": 113.8, "range": "24.9 kJ/mol, 20% of their mean size"}, "enthalpy_at_298_K_kJ_per_mol_guessed_as_2RT_less": {"rev-vdW-DF2": 128.9, "r²SCAN-D4": 113.9, "r²SCAN+rVV10": 133.7, "PBE0-D4": 108.9, "range": "24.8 kJ/mol, 20% of their mean size"}}], "parts_of_the_first_static_energy_kJ_per_mol": {"parting_the_rigid_molecules_in_rev-vdW-DF2": 138.1, "their_relaxing_in_the_gas_in_rev-vdW-DF2": -4.3, "the_D4_term_of_r²SCAN-D4": 75.4, "the_D4_term_of_PBE0-D4": 117.3}, "in_rev-vdW-DF2": {"mean_bonds_Å": {"measured": {"Ru–C": 2.198}, "relaxed_crystal": {"Ru–C": 2.206}, "gas": {"Ru–C": 2.204}}, "crystal": {"density_g_per_cm3": 1.398, "short_contacts_between_molecules_Å": {"O···H": 2.26, "H···H": 2.15, "C···H": 2.72}, "space_group": "P2_1/c", "hall_symbol": "-P 2ybc", "cell_Å_and_degrees": [7.473, 13.392, 19.921, 90.0, 99.814, 90.0], "fractional_sites": "Ru 0.6478 0.2060 0.3384; O 0.5920 0.3885 0.1748; C 0.5587 0.3001 0.1881; C 0.2670 0.1855 0.0966; C 0.4977 0.0556 0.0830; C 0.3745 0.1257 0.4423; C 0.9174 0.0400 0.2710; C 0.8200 0.9985 0.4153; C 0.9910 0.2783 0.2591; C 0.8481 0.2074 0.4984; C 0.9577 0.3771 0.3995; C 0.5988 0.2166 0.1415; C 0.4290 0.0926 0.1995; C 0.4471 0.1374 0.1300; C 0.4550 0.2890 0.3868; C 0.4758 0.2729 0.2466; C 0.3764 0.1345 0.3171; C 0.3983 0.1865 0.3807; C 0.4248 0.1700 0.2552; C 0.8968 0.1192 0.3219; C 0.8532 0.0999 0.3884; C 0.9308 0.2242 0.3170; C 0.8642 0.1933 0.4253; C 0.9106 0.2710 0.3805; H 0.2223 0.2439 0.1292; H 0.1588 0.1286 0.0868; H 0.2806 0.2201 0.0475; H 0.3959 0.9952 0.0768; H 0.5052 0.0859 0.0321; H 0.6307 0.0221 0.1038; H 0.4587 0.1545 0.4891; H 0.4065 0.0462 0.4362; H 0.2312 0.1308 0.4495; H 0.0465 0.9994 0.2867; H 0.9186 0.0707 0.2198; H 0.8072 0.9843 0.2671; H 0.9493 0.9572 0.4284; H 0.7277 0.9542 0.3777; H 0.7589 0.0033 0.4617; H 0.8985 0.3398 0.2400; H 0.0023 0.2283 0.2163; H 0.1265 0.3107 0.2763; H 0.7645 0.1489 0.5166; H 0.7871 0.2803 0.5068; H 0.9827 0.2052 0.5313; H 0.1052 0.3849 0.4186; H 0.8855 0.4038 0.4399; H 0.9226 0.4272 0.3553; H 0.7273 0.1800 0.1644; H 0.6200 0.2506 0.0931; H 0.3036 0.0473 0.1943; H 0.5412 0.0394 0.2156; H 0.3866 0.3476 0.3539; H 0.4979 0.3148 0.4394; H 0.4041 0.3353 0.2651; H 0.3510 0.0541 0.3191"}, "gas": {"Ru(C12H17O)(C5Me5)": {"search": "The learned potential OrbMol-v2 relaxed 24 shaken starts, with any groups turned, and no other isomer tried. DFT relaxed the shape that it has in the crystal's start, and the potential's lowest. They ended within 0.3 kJ/mol. One ring was then turned halfway to its next atom and it was relaxed again, which gained under 0.3 kJ/mol, if anything.", "ligand_atoms_at_bonding_distance": "Ru has 10 C", "dipole_D": 5.28, "structure_Å": "Ru -0.194 -0.417 -0.557; O 1.165 3.330 -0.427; C 1.302 2.296 0.241; C 3.732 1.786 1.951; C 2.222 1.482 3.924; C 0.934 -3.325 -1.641; C -2.047 -2.782 0.899; C -2.479 -2.136 -2.224; C -1.809 -0.031 2.440; C -2.353 1.044 -2.591; C -2.001 2.350 0.246; C 1.281 2.347 1.761; C 1.981 -0.035 1.943; C 2.313 1.397 2.397; C 0.884 -0.875 -2.384; C 1.523 0.989 -0.388; C 1.681 -1.490 -0.092; C 1.203 -1.861 -1.391; C 1.745 -0.169 0.444; C -1.974 -1.433 0.254; C -2.148 -1.148 -1.151; C -1.863 -0.178 0.953; C -2.108 0.290 -1.322; C -1.949 0.879 -0.018; H 3.858 1.699 0.861; H 4.479 1.134 2.432; H 3.955 2.827 2.235; H 2.929 0.783 4.401; H 2.464 2.498 4.275; H 1.208 1.233 4.276; H 1.834 -3.802 -2.065; H 0.126 -3.456 -2.374; H 0.669 -3.867 -0.719; H -3.082 -3.016 1.209; H -1.413 -2.835 1.797; H -1.723 -3.577 0.212; H -3.570 -2.169 -2.396; H -2.159 -3.153 -1.957; H -2.007 -1.872 -3.183; H -1.449 0.962 2.744; H -1.150 -0.782 2.903; H -2.813 -0.164 2.882; H -3.426 1.281 -2.710; H -2.041 0.462 -3.470; H -1.797 1.992 -2.603; H -3.030 2.718 0.087; H -1.336 2.915 -0.425; H -1.721 2.597 1.278; H 0.273 2.060 2.110; H 1.449 3.393 2.064; H 2.811 -0.708 2.229; H 1.092 -0.391 2.495; H 1.586 -0.093 -2.671; H 0.308 -1.256 -3.237; H 1.967 1.080 -1.378; H 1.808 -2.308 0.628"}}}, "run_times": ["r²SCAN single point on a molecule, to choose its spin, in VASP (56 atoms): 114 s on 16 vCPUs (AMD EPYC).", "rev-vdW-DF2 relaxation of a crystal and its cell in VASP (224 atoms): 2,530 s on 32 vCPUs (AMD EPYC).", "single points on a crystal, up to r²SCAN+rVV10, in VASP (224 atoms): 565 s on 32 vCPUs (Intel Xeon).", "single points on a crystal, up to PBE0, in VASP (224 atoms): 4,509 s on 32 vCPUs (Intel Xeon).", "rev-vdW-DF2 single point on a molecule in its crystal's shape, in VASP (56 atoms): 110 s on 16 vCPUs (Intel Xeon).", "a search of a molecule's shapes, with the learned potential OrbMol-v2 (56 atoms): 155 s on 8 vCPUs (Intel Xeon).", "rev-vdW-DF2 relaxation of a molecule in VASP, 3 runs (56 atoms): 1,296 to 1,972 s each on 16 vCPUs (AMD EPYC, Intel Xeon).", "single points on a molecule, up to r²SCAN+rVV10, in VASP (56 atoms): 600 s on 16 vCPUs (AMD EPYC).", "single points on a molecule, up to PBE0, in VASP (56 atoms): 618 s on 16 vCPUs (Intel Xeon)."]}